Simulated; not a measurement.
{"step": "TiI4* → TiI3* + I*", "face": "Ti₅Si₃(0001)", "about": "Part of a network of reactions for the thermal atomic layer deposition of Ti5Si3 on itself. The slab was cut from the crystal at rev-vdW-DF2's lattice (a = 7.444, c = 5.105 Å), and is 7.7 Å thick, with its lowest 53% of atoms held and Si and Ti outermost. In rev-vdW-DF2 it had the lowest surface energy of 13 endings of 3 low-index faces that aren't polar, each in its smallest cell, at chemical potentials midway between those of the film's equilibria with its two neighbouring solids. It's a magnet in rev-vdW-DF2, with up to 0.3 μB on an atom, and the learned potentials that proposed its structures take no spin. In rev-vdW-DF2's tests of this slab with Cl, CO and an adatom, a finer k-mesh than the energies' moved an energy of adsorption by up to 0.005 eV (0.2%), and more held layers by 0.08 eV (3.8%), where the percentages are of those energies' mean size. The moments lie in the slab's held underside, and the calculated crystal has none. They vary by a few μB a cell with the method and the k-mesh, at little cost in energy. r²SCAN+rVV10 would make the clean slab a stronger magnet, and 10 meV an atom lower than without spin, but that state isn't used.", "method": "Plane-wave PAW DFT in our DFT code. rev-vdW-DF2 made the structures and vibrations, from starts that learned potentials proposed, and r²SCAN+rVV10, optB88-vdW and RPBE are single points on those structures. optB88-vdW is close kin to rev-vdW-DF2, so their agreement shows little, and RPBE has no dispersion, so it binds large fragments too weakly. A star marks what is adsorbed. Each fragment is alone in its cell on a clean face, where a film that grows is crowded and rough. Energies are electronic, with no zero-point energy unless they say so. The slab is Ti54Si36, with its lowest 48 atoms held, in a cell of 1.44 nm² by 25 Å, with a dipole correction. Its k-mesh is 2×2 shifted for structures and 3×3 shifted for energies, which are extrapolated from a Gaussian smearing of 0.2 eV. Each energy had a search for lower electronic states. rev-vdW-DF2's also tested for a magnet, and the other methods have spin only where it found one. Wavenumbers are with the slab held still, so by the reduced mass the stretch of a bond to one of its atoms is too low, by up to about half where that atom is much the lighter. Reactants and products are each at their lowest found, and apart, from runs that aren't among those timed here. For a metal complex that any cycle doses, a whole silane, H2, O2, O3 and N2O, that is only among the forms in which it lands from the gas. Free molecules and solids were relaxed in rev-vdW-DF2 too, in cells and meshes of their own, and each method has one cutoff for them and the slab. Atoms count as bonded within 1.22 times the sum of their covalent radii plus 0.1 Å, and hollows of different stacking aren't told apart.", "search": "The learned potential PET-MAD began 18 scans and 40 guesses with the bonds half made, and refined the lowest, which it also tried at 24 other places. Another learned potential climbed from 32 copies of the lowest tops. A second search began from a low pose of TiI4* that DFT had relaxed, and DFT also tried pulling that apart. DFT tried 3 of the lowest paths, and a lower one may exist. Moves between sites and conformers are taken to be faster than the step. One calculator jumped between all these structures, which is the likely cause of any warning on its trajectory's energy.", "known_errors": ["Against 15 barriers of small molecules on Ru, Rh, Ir and NiAl, derived from measurements (three are those of functionals that match molecular beams, one of them RPBE), the mean absolute error was 0.41 eV (46% of the mean size) in rev-vdW-DF2, 0.50 (55%) in r²SCAN+rVV10, 0.35 (39%) in optB88-vdW and 0.16 (18%) in RPBE. On average rev-vdW-DF2 put the 7 from the gas 0.56 eV (77%) too low, the 5 splittings on the surface 0.29 eV (31%) too low and the 3 recombinations 0.28 eV (22%) too high. In rev-vdW-DF2, 29 differences between them of over 0.2 eV (0.87 on average) were 58% off, and 86% had the right sign. So rev-vdW-DF2 missed our pass mark (0.2 eV and 25%, with differences under 50% off and 85% right in sign). RPBE met it. Trends between faces are barely tested. No measured case had a halogen, a precursor or a large ligand, or was on Mo or a silicide.", "In all 26 whole reactions that were checked against tabulated enthalpies (of metal halides, carbonyls and RuO₄), all four methods put the way from the gaseous precursor to the film too far uphill, by a mean 1.6 to 1.9 eV a molecule (47% to 57% of the mean size). Their spread doesn't show this error, and how it's shared among the steps is unknown.", "A random 162 steps were searched again on PET-MAD alone, about three times as hard and from another seed. In rev-vdW-DF2 its top was over 0.1 eV lower (about 14% of a typical barrier) in 24, and that much higher in 11. Only 10 of the lower ones were converged saddles that lead to the products, and those were at most 0.5 eV lower.", "As a test of the program alone, VASP made r²SCAN+rVV10 single points on the same structures for 1099 steps of smaller fragments without spin. Its barriers differed from our DFT code's by a mean 0.004 eV (0.6% of their mean size), and by at most 0.03."], "outcome": "On the lowest proposed path DFT found no saddle, and its start relaxed straight to the products. The top is no stationary point: DFT relaxed it with its reacting coordinates held where PET-MAD's path was highest, and with springs on any other bond within the adsorbate that was about to part.", "top_above_the_reactants_eV": {"rev-vdW-DF2": -0.06, "r²SCAN+rVV10": -0.11, "optB88-vdW": -0.06, "RPBE": -0.04, "range": "0.07 eV, of values near zero (0.05 eV without RPBE)"}, "top_above_the_free_molecule_eV": {"rev-vdW-DF2": -3.69, "r²SCAN+rVV10": -3.86, "optB88-vdW": -3.61, "RPBE": -1.7, "range": "2.16 eV, 67% of their mean size (0.25 eV without RPBE)", "signs": "agree"}, "reaction_energy_eV": {"rev-vdW-DF2": -2.18, "r²SCAN+rVV10": -2.31, "optB88-vdW": -2.14, "RPBE": -2.34, "range": "0.20 eV, 9% of their mean size (0.17 eV without RPBE)", "signs": "agree"}, "rates": {"about": "By transition-state theory, at kT/h over the highest in free energy of the top and the two sides, with no tunnelling, diffusion or count of equivalent paths. Where two fragments meet, a constant is per site, and is to be multiplied by both coverages. The adsorbate's atoms vibrate harmonically on a rigid slab, with imaginary modes and those under 50 cm⁻¹ raised to that, which understates the entropy of what is loosely bound.", "°C": [200, 300, 400], "forward": {"rev-vdW-DF2_zero_point_change_to_the_top_eV": 0.0, "rev-vdW-DF2_prefactor_over_the_top_at_300_°C_per_s": "2.0e+12", "log10_rate_constant_per_s": {"rev-vdW-DF2": [13.0, 12.9, 12.8], "r²SCAN+rVV10": [13.0, 13.1, 13.1], "optB88-vdW": [13.0, 12.9, 12.8], "RPBE": [12.8, 12.7, 12.6], "range": [0.2, 0.4, 0.5], "range_without_RPBE": [0.0, 0.2, 0.3]}}, "backward": {"rev-vdW-DF2_zero_point_change_to_the_top_eV": 0.0, "rev-vdW-DF2_prefactor_over_the_top_at_300_°C_per_s": "1.9e+12", "log10_rate_constant_per_s": {"rev-vdW-DF2": [-10.3, -6.4, -3.6], "r²SCAN+rVV10": [-11.7, -7.3, -4.2], "optB88-vdW": [-9.9, -6.0, -3.3], "RPBE": [-12.2, -7.9, -4.9], "range": [2.3, 1.9, 1.6], "range_without_RPBE": [1.8, 1.3, 0.9]}}, "from_the_gas": {"about": "Of an ideal gas that is trapped at every collision, and then either leaves or takes this step, on 15 sites a nm².", "collisions_per_site_and_s_at_10_Pa": [3400.0, 3100.0, 2900.0], "log10_chance_per_collision": {"rev-vdW-DF2": [0.0, 0.0, 0.0], "r²SCAN+rVV10": [0.0, 0.0, 0.0], "optB88-vdW": [0.0, 0.0, 0.0], "RPBE": [0.0, 0.0, 0.0], "range": [0.0, 0.0, 0.0], "range_without_RPBE": [0.0, 0.0, 0.0]}}}, "in_rev-vdW-DF2": {"apart": {"TiI4*": "Ti to 1 Si and 2 Ti; I to 1 Ti (×3); I to 3 Ti", "TiI3*": "Ti to 3 Si and 4 Ti; I to 1 Ti (×3)", "I*": "I to 3 Ti"}, "along_the_path": {"top": {"eV_against_the_top_on_the_structures_mesh": 0.0, "parting_Ti1–I3_Å": 4.01, "bonded": "Ti to 1 Si and 1 Ti; I to 1 Ti (×3); I to 3 Ti"}, "after": {"eV_against_the_top_on_the_structures_mesh": -2.32, "parting_Ti1–I3_Å": 4.41, "bonded": "Ti to 3 Si and 4 Ti; I to 1 Ti (×2); I to 3 Ti (×2)"}}, "at_the_top": {"bonds_to_the_slab_Å": {"Ti1–Si(s)": [2.41], "Ti1–Ti(s)": [2.95], "I2–Ti(s)": [3.17], "I3–Ti(s)": [2.72, 2.92, 2.92], "I4–Ti(s)": [2.86], "I5–Ti(s)": [3.18]}, "own_bonds_Å": {"Ti1–I2": 2.66, "Ti1–I4": 2.69, "Ti1–I5": 2.66}, "bader_charge_e": -0.88, "bader_charges_e": {"Ti1": 1.26, "I2": -0.51, "I3": -0.55, "I4": -0.56, "I5": -0.51}, "work_function_eV": {"clean": 4.54, "with_it": 4.46}, "d_band_centre_of_the_bonded_atoms_when_clean_eV": 0.95, "moment_of_the_cell_μB": {"clean": 2.07, "with_it": 0.39}, "largest_move_of_a_slab_atom_Å": 0.32, "wavenumbers_cm-1": "21 25 40 42 48 53 54 82 85 88 113 131 234 245 250", "structure_Å": "Ti1 0.00 0.00 2.03; I2 2.25 -1.16 2.87; I3 0.00 -4.01 2.03; I4 0.00 2.62 2.63; I5 -2.24 -1.16 2.87; Ti(s) 0.00 1.98 -0.15; Si(s) 0.00 -0.73 -0.26; Ti(s) 1.70 -2.61 0.10; Ti(s) 0.00 -5.47 -0.27; Ti(s) -1.70 -2.61 0.10"}}, "notes": ["Another path has a saddle in rev-vdW-DF2, at +0.81 eV from this top.", "Past the top further bonds part, to give TiI2* + 2 I*, so the path doesn't end at the equation's products, and any backward rate follows only from detailed balance.", "In rev-vdW-DF2, r²SCAN+rVV10, optB88-vdW, RPBE the top lies below the reactants or the products, so the barrier is only the rise to the higher of those."], "doubts": ["Some of these results are doubtful; see the notes after them."], "notes_on_the_results": {"doubts": ["TiI4* has no spin in r²SCAN+rVV10, which would make the slab a stronger magnet. Its energy includes rev-vdW-DF2's change with spin less the clean slab's, of -0.01 eV.", "TiI4* had the program's warning on its electronic state: unconfirmed state.", "TiI3* has no spin in r²SCAN+rVV10, which would make the slab a stronger magnet. Its energy includes rev-vdW-DF2's change with spin less the clean slab's, of -0.06 eV.", "I* has no spin in r²SCAN+rVV10, which would make the slab a stronger magnet. Its energy includes rev-vdW-DF2's change with spin less the clean slab's, of -0.03 eV.", "I* had the program's warning on its electronic state: unconfirmed state.", "The top has no spin in r²SCAN+rVV10, which would make the slab a stronger magnet. Its energy includes rev-vdW-DF2's change with spin less the clean slab's, of -0.01 eV.", "The top had the program's warning on its electronic state: changed order, unconfirmed state.", "On PET-MAD the molecule broke as it landed in 92 of 112 tries, so it probably also has a faster way to split than this one."]}, "run_times": ["a search for a fragment's poses with the learned potential PET-MAD (95 atoms): 1,483 s on 16 vCPUs (Intel Xeon).", "a search for a step's saddles with the learned potential PET-MAD, 2 runs (95 atoms): 1,293 to 1,549 s each on 16 vCPUs (AMD EPYC, Intel Xeon).", "rev-vdW-DF2 search for a saddle and its ends in our DFT code, with the learned potential PET-MAD choosing the steps, 4 runs (95 atoms): 2,369 to 11,872 s each on 16 vCPUs (AMD EPYC, Intel Xeon).", "rev-vdW-DF2 relaxation of a slab in our DFT code (90 atoms): 360 s on 16 vCPUs (AMD EPYC).", "rev-vdW-DF2 single point on a slab in our DFT code, with a search for lower electronic states, 5 runs (90 to 95 atoms): 38 to 9,352 s each on 16 vCPUs (AMD EPYC, Intel Xeon).", "r²SCAN+rVV10 single point on a slab in our DFT code, with a search for lower electronic states, 2 runs (90 to 95 atoms): 215 to 334 s each on 16 vCPUs (AMD EPYC, Intel Xeon).", "optB88-vdW single point on a slab in our DFT code, with a search for lower electronic states, 2 runs (90 to 95 atoms): 812 to 889 s each on 16 vCPUs (AMD EPYC).", "RPBE single point on a slab in our DFT code, with a search for lower electronic states, 2 runs (90 to 95 atoms): 1,175 to 2,031 s each on 16 vCPUs (AMD EPYC).", "searches for saddles and their ends with a learned potential, and not DFT (95 atoms): 44 s on one shared H100.", "rev-vdW-DF2 force constants of an adsorbate by finite differences in our DFT code (95 atoms): 1,377 s on 16 vCPUs (AMD EPYC)."]}